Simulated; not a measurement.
{"formula": "CuZn2InSe4", "space_group": "I-42m", "property": "shifts of the vibrations at Γ with pressure", "method": {"name": "harmonic modes at Γ, from force constants by perturbation theory in r²SCAN, in cells with 2% less and more volume, with the shape and atoms relaxed", "program": "The DFT code, with our own scripts for the modes and their slopes", "known_error": "In our tests on 14 insulators without moments, half of 62 measured slopes, all under 10 cm⁻¹ per GPa, were met within 0.4, and nine in ten within 1.1."}, "notes": ["A Grüneisen parameter is −d ln ν/d ln V, and a slope is that times the frequency over the bulk modulus, both at zero pressure and 0 K.", "In our tests, two codes' Grüneisen parameters differed by up to 0.15 for lines above 170 cm⁻¹, and mostly by up to 0.4 for those from 90 to 150, and none under 90 was compared. For a line near 90 cm⁻¹ that pressure softens fast, they were −5.9 and −4.4.", "Polar modes are taken at their transverse frequencies.", "The remaining notes are on the crystal's structure and ground state.", "r²SCAN puts Cu's and Ag's filled d levels too high, so such a compound's gap is typically 0.6 to 1.1 eV too narrow, and can close."], "structure": {"cell": {"a": 5.735, "c": 11.497}, "sites": [["Cu", "2a", 0, 0, 0], ["Zn", "4d", 0, 0.5, 0.25], ["In", "2b", 0, 0, 0.5], ["Se", "8i", 0.2356, 0.2356, 0.1284]], "relaxed_in": "r²SCAN", "starting_structure": "a calculated one from the Materials Project"}, "values": {"highest_mode_slope_cm-1_per_GPa": 5.6, "highest_mode_gruneisen_parameter": 1.6, "least_gruneisen_parameter_of_modes_from_50_cm-1": -1.3, "modes": [{"frequency_cm-1": 65, "symmetry": "E", "allowed_in": "Raman and infrared", "gruneisen_parameter": -1.3, "slope_cm-1_per_GPa": -1.4, "kinetic_energy_and_motion": "Se 36%, Zn 32%, Cu 20%"}, {"frequency_cm-1": 76, "symmetry": "B2", "allowed_in": "Raman and infrared", "gruneisen_parameter": 0.1, "slope_cm-1_per_GPa": 0.1, "kinetic_energy_and_motion": "Cu 36%, In 36%, Se 28%"}, {"frequency_cm-1": 81, "symmetry": "B1", "allowed_in": "Raman", "gruneisen_parameter": -0.2, "slope_cm-1_per_GPa": -0.3, "kinetic_energy_and_motion": "Zn 71%, Se 29%"}, {"frequency_cm-1": 82, "symmetry": "E", "allowed_in": "Raman and infrared", "gruneisen_parameter": -0.4, "slope_cm-1_per_GPa": -0.5, "kinetic_energy_and_motion": "Se 33%, In 25%, Zn 22%"}, {"frequency_cm-1": 154, "symmetry": "E", "allowed_in": "Raman and infrared", "gruneisen_parameter": 1.9, "slope_cm-1_per_GPa": 4.7, "kinetic_energy_and_motion": "Zn 42%, Cu 42%; stretches Cu–Se"}, {"frequency_cm-1": 166, "symmetry": "B2", "allowed_in": "Raman and infrared", "gruneisen_parameter": 2.1, "slope_cm-1_per_GPa": 5.4, "kinetic_energy_and_motion": "Cu 48%, In 20%, Se 16%; stretches Cu–Se"}, {"frequency_cm-1": 175, "symmetry": "A2", "allowed_in": "neither Raman nor infrared", "gruneisen_parameter": 1.44, "slope_cm-1_per_GPa": 4.0, "kinetic_energy_and_motion": "Se 100%; stretches Zn–Se"}, {"frequency_cm-1": 176, "symmetry": "A1", "allowed_in": "Raman", "gruneisen_parameter": 1.63, "slope_cm-1_per_GPa": 4.5, "kinetic_energy_and_motion": "Se 100%"}, {"frequency_cm-1": 192, "symmetry": "A1", "allowed_in": "Raman", "gruneisen_parameter": 1.3, "slope_cm-1_per_GPa": 3.9, "kinetic_energy_and_motion": "Se 100%"}, {"frequency_cm-1": 195, "symmetry": "E", "allowed_in": "Raman and infrared", "gruneisen_parameter": 1.89, "slope_cm-1_per_GPa": 5.8, "kinetic_energy_and_motion": "Se 46%, Zn 40%; stretches Zn–Se"}, {"frequency_cm-1": 198, "symmetry": "B2", "allowed_in": "Raman and infrared", "gruneisen_parameter": 1.64, "slope_cm-1_per_GPa": 5.1, "kinetic_energy_and_motion": "Zn 62%, Se 36%; stretches Zn–Se"}, {"frequency_cm-1": 203, "symmetry": "E", "allowed_in": "Raman and infrared", "gruneisen_parameter": 2.19, "slope_cm-1_per_GPa": 7.0, "kinetic_energy_and_motion": "Se 57%, Zn 39%; stretches Zn–Se"}, {"frequency_cm-1": 210, "symmetry": "E", "allowed_in": "Raman and infrared", "gruneisen_parameter": 1.58, "slope_cm-1_per_GPa": 5.2, "kinetic_energy_and_motion": "Se 66%, In 29%"}, {"frequency_cm-1": 211, "symmetry": "B1", "allowed_in": "Raman", "gruneisen_parameter": 1.98, "slope_cm-1_per_GPa": 6.6, "kinetic_energy_and_motion": "Se 71%, Zn 29%; stretches Zn–Se"}, {"frequency_cm-1": 220, "symmetry": "B2", "allowed_in": "Raman and infrared", "gruneisen_parameter": 1.6, "slope_cm-1_per_GPa": 5.6, "kinetic_energy_and_motion": "Se 69%, In 25%"}], "bulk_modulus_GPa": 63, "percent_change_of_axes_for_1_percent_of_volume": {"a": 0.34, "c": 0.32}}, "ground_state": {"method": "r²SCAN", "program": "dft", "energy_above_hull_meV_per_atom": 5, "magnetic_order": "none"}, "notes_on_the_results": {"notes": ["A separate calculation of its harmonic spectrum, by frozen waves, found no imaginary mode at its own wavevectors."]}, "run_times": {"this_property": ["r²SCAN relaxation in a fixed cell, 5 runs (8 atoms, 200 k-points): from 37 s (1 step) to 65 s (3 steps) on 4 vCPUs (Intel Xeon), summing to 4.3 min.", "r²SCAN DFPT Γ-point phonons with their ground state, 3 runs (8 atoms, 200 k-points): 44 to 94 s each on 16 vCPUs (Intel Xeon), summing to 3.9 min.", "Together these used 79 vCPU-minutes."]}}